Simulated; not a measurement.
{"formula": "Bi2TeSe2", "space_group": "R-3m", "property": "quasiparticle band gap", "method": {"name": "G₀W₀ from r²SCAN, without phonons or spin–orbit coupling, but for the values that name the coupling", "program": "dft", "known_error": "In our tests on nine simple compounds of Tl, Pb or Bi, G₀W₀ from r²SCAN was 0.3 eV too wide on average with spin–orbit coupling."}, "notes": ["For the gap with spin–orbit coupling, each band edge is moved as the coupling moves it in r²SCAN.", "The DFT code gives the quasiparticle levels, and our own scripts extrapolate them in plane waves and k-points and interpolate them onto a denser mesh of k-points.", "Coordinates of k are in the reciprocal axes of the conventional cell.", "The remaining notes are on the crystal's structure and ground state.", "The ground state's two gaps alone don't show whether spin–orbit coupling has inverted the bands."], "caution": "Some of these results are doubtful; see the notes after them.", "values": {"band_gap_eV": 1.16, "gap_type": "direct, or nearly so", "valence_top_at": "Γ", "conduction_bottom_at": "Γ", "least_direct_gap_eV": 1.16, "numerical_error_eV": 0.06, "quasiparticle_weight_at_valence_top": 0.75, "quasiparticle_weight_at_conduction_bottom": 0.78, "gap_between_the_same_states_in_r²SCAN_eV": 1.01, "gap_between_the_same_states_with_bare_exchange_eV": 5.2, "band_gap_with_spin_orbit_eV": 0.23, "gap_type_with_spin_orbit": "direct", "least_direct_gap_with_spin_orbit_eV": 0.23}, "measured": ["Measured on Bi2TeSe2 (alloy, R-3m): band gap 0.25 eV (ARPES at 10-80 K)."], "structure": {"cell": {"a": 4.236, "c": 29.873}, "sites": [["Bi", "6c", 0, 0, 0.4043], ["Te", "3a", 0, 0, 0], ["Se", "6c", 0, 0, 0.2122]], "relaxed_in": "r²SCAN+rVV10", "starting_structure": "a calculated one from the Materials Project"}, "ground_state": {"method": "r²SCAN+rVV10", "program": "dft", "energy_above_hull_meV_per_atom": 41, "band_gap_eV": 0.99, "band_gap_with_spin_orbit_eV": 0.07, "magnetic_order": "none"}, "notes_on_the_results": {"notes": ["G₀W₀ starts from r²SCAN without rVV10, whose gap on this structure is 1.01 eV.", "Other k-points, in another valley or along a flat band, lie so near an edge in energy that whether the gap is direct is too close to tell. Taken at face value, the valence band is 0.04 eV lower at a point near k = (0, 0.07, 1.25) than at Γ.", "On 100 k-points, with the screening and the empty bands cut off at 100 eV, G₀W₀'s gap is an unconverged 1.05 eV. Extrapolating the mesh, from 50 and 100 points, changes that by −0.02 eV. Extrapolating the basis, by runs with harder PAW files and cutoffs of up to 260 eV on a coarser mesh, and by a remainder that is fitted to higher cutoffs in small cells, changes it by +0.12 eV. The numerical error is about ±0.06 eV, mostly from the basis.", "With the coupling, r²SCAN's least direct gap is 0.08 eV. Its bands are taken not to be inverted, since the states on the gap's two sides don't exchange their weights on the elements.", "The remaining notes are on the crystal's structure and ground state.", "Another structure of this formula, one from the Materials Project in space group R3m, lies 40 meV per atom below the crystal."]}, "run_times": {"this_property": ["G₀W₀@r²SCAN quasiparticle energies with their ground state, 5 runs (5 atoms): from 8 s (4 k-points, 390 bands, 100 eV screening cutoff) to 45 s (4 k-points, 1,520 bands, 260 eV screening cutoff) on 4 vCPUs (AMD EPYC), summing to 89 s.", "G₀W₀@r²SCAN quasiparticle energies with their ground state (5 atoms, 100 k-points, 390 bands, 100 eV screening cutoff): 13 s on 16 vCPUs (AMD EPYC).", "r²SCAN+rVV10 single point with band energies (5 atoms, 200 k-points, bands at 16 k-points): 5 s on 4 vCPUs (AMD EPYC).", "r²SCAN single point, 2 runs (5 atoms): 6 s (81 k-points) and 6 s (338 k-points) on 4 vCPUs (Intel Xeon).", "r²SCAN single point with band energies, 4 runs (5 atoms, 81 k-points): from 6 s (bands at 22 k-points) to 8 s (bands at 59 k-points) on 4 vCPUs, summing to 27 s.", "r²SCAN+SOC single point with band energies (5 atoms, 81 k-points, with a search for the band edges over many further k-points): 10 s on 16 vCPUs (AMD EPYC).", "r²SCAN+SOC single point with band energies (5 atoms, 81 k-points, bands at 8 k-points): 9 s on 4 vCPUs (AMD EPYC).", "Together these used 16 vCPU-minutes."]}}